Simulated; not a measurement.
{"formula": "La2Au3Zn4Ga", "space_group": "P-4m2", "property": "relaxed structure and formation energy", "method": {"name": "r²SCAN", "program": "our DFT code", "known_error": "On alloys and other crystals with few anions or none in our tests, it missed measured formation enthalpies by 0.05 eV per atom and volumes by 1.5% on average. Its competing phases and elements may have used any of our builds. Put on one zero, their energies agreed within 0.13 meV per atom in nine of ten, but about one magnetic run in fifty ended in another state."}, "notes": ["A learned potential took the relaxation's first steps, and DFT finished it. No distortion of lower symmetry was looked for, except any that an order of spins or orbitals brings, so the crystal may be unstable against one.", "The values with spin–orbit coupling rest on a further run, with no atom moved. All the others leave it out. In our tests on six compounds, our DFT code and VASP differed by 0.01 eV per atom on average in the coupling's effect on the formation energy.", "The hull is built from a list of measured and predicted phases of these elements, in the same method. Most of those were relaxed by a learned potential and then loosely by DFT, which in a few left the potential's cell as it was.", "In our tests the cohesive energies of 22 transition metals missed by 0.4 eV per atom on average, and a compound carries its elements' errors in proportion.", "The states at the Fermi level are averaged over about 0.1 eV.", "A label such as Au1 counts that element's sites, in the structure's order.", "The formation energy is relative to double hcp La, fcc Au, hcp Zn and α-Ga.", "Our list of phases has no other structure of this formula, so none was compared."], "structure": {"cell": {"a": 4.339, "c": 10.861}, "sites": [["La", "2g", 0, 0.5, 0.2463], ["Au", "1a", 0, 0, 0], ["Au", "2g", 0, 0.5, 0.6348], ["Zn", "1c", 0.5, 0.5, 0.5], ["Zn", "1d", 0, 0, 0.5], ["Zn", "2g", 0, 0.5, 0.8704], ["Ga", "1b", 0.5, 0.5, 0]], "relaxed_in": "r²SCAN", "before_relaxation": {"source": "a calculated one from the Alexandria database", "space_group": "P-4m2", "cell": {"a": 4.33, "c": 11.195}, "sites": [["La", "2g", 0, 0.5, 0.2474], ["Au", "1a", 0, 0, 0], ["Au", "2g", 0, 0.5, 0.6382], ["Zn", "1c", 0.5, 0.5, 0.5], ["Zn", "1d", 0, 0, 0.5], ["Zn", "2g", 0, 0.5, 0.8681], ["Ga", "1b", 0.5, 0.5, 0]]}}, "values": {"formation_energy_eV_per_atom": -0.596, "energy_above_hull_meV_per_atom": 20, "cohesive_energy_eV_per_atom": 3.28, "band_gap_eV": 0.0, "states_at_fermi_level_per_eV_per_atom": 0.61, "unenhanced_sommerfeld_coefficient_mJ_per_K2_per_mol_of_atoms": 1.44, "density_g_per_cm3": 9.75, "volume_Å3_per_atom": 20.45, "magnetic_order": "none", "formation_energy_with_spin_orbit_eV_per_atom": -0.616, "band_gap_with_spin_orbit_eV": 0.0, "states_at_fermi_level_with_spin_orbit_per_eV_per_atom": 0.59, "dimensions_of_bonding": 3, "is_polar": false, "nearest_neighbours_Å": {"Au–Zn": 2.56, "Zn–Ga": 2.59, "La–Zn": 3.32}, "neighbours": {"La": "8 Zn (4 at 3.32 and 4 at 3.51 Å), 6 Au (4 at 3.33 and 2 at 3.44 Å) and 2 Ga at 3.44 Å", "Au1": "4 Zn at 2.59 Å, 4 Ga at 3.07 Å and 4 La at 3.44 Å [distorted cuboctahedron]", "Au2": "5 Zn (1 at 2.56 and 4 at 2.62 Å) and 4 La at 3.33 Å", "Zn1 and Zn2": "4 Au at 2.62 Å, 4 Zn at 3.07 Å and 4 La at 3.51 Å [distorted cuboctahedron]", "Zn3": "3 Au (1 at 2.56 and 2 at 2.59 Å), 2 Ga at 2.59 Å and 4 La at 3.32 Å", "Ga": "4 Zn at 2.59 Å, 4 Au at 3.07 Å and 4 La at 3.44 Å [distorted cuboctahedron]"}, "lowest_mixture_of_other_formulas": [{"formula": "LaAu2Zn2", "space_group": "I4/mmm", "share_of_atoms": 0.357, "formation_energy_eV_per_atom": -0.622, "structure_is_from": "OQMD"}, {"formula": "LaAu2Zn9", "space_group": "I4_1/amd", "share_of_atoms": 0.343, "formation_energy_eV_per_atom": -0.356, "structure_is_from": "Alexandria"}, {"formula": "LaAuGa", "space_group": "Imm2", "share_of_atoms": 0.3, "formation_energy_eV_per_atom": -0.905, "structure_is_from": "Alexandria"}], "energy_above_that_mixture_meV_per_atom": 20}, "notes_on_the_results": {"notes": ["No lower state came from starting with parallel or opposed spins."]}, "run_times": {"relaxation_and_ground_state": ["The learned potential PET-MAD, first guess at the structure, which DFT may not use (10 atoms): 13 s on 4 vCPUs (AMD EPYC).", "Our DFT code, r²SCAN single point, 8 runs (10 atoms): from 14 s (192 k-points, light settings) to 42 s (192 k-points, spin-polarised, light settings) on 4 vCPUs (AMD EPYC), summing to 3.3 min.", "Our DFT code, r²SCAN single point, 4 runs (20 atoms, spin-polarised, light settings): from 20 s (98 k-points) to 36 s (96 k-points) on 16 vCPUs, summing to 1.7 min.", "Our DFT code, r²SCAN relaxation (10 atoms, 196 k-points, 5 steps): 13 s on 16 vCPUs (AMD EPYC).", "Our DFT code, r²SCAN single point with band energies (10 atoms, 256 k-points, bands at 121 k-points): 18 s on 16 vCPUs (AMD EPYC).", "Our DFT code, r²SCAN single point with density of states (10 atoms, 147 k-points, 1,176-point k-mesh for the density of states): 17 s on 16 vCPUs (AMD EPYC).", "Our DFT code, r²SCAN+SOC single point with density of states (10 atoms, 147 k-points, 1,176-point k-mesh for the density of states): 48 s on 16 vCPUs (AMD EPYC).", "Together these used 67 vCPU-minutes."]}}